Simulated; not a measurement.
{"formula": "La2AuZn4Ge3", "space_group": "P-4m2", "property": "Bader charges", "method": {"name": "r²SCAN, with Bader's analysis of the density", "program": "our DFT code", "known_error": "In our tests on over 100 crystals, our DFT code's and VASP's mean charges of an element differed by 0.01 e in the median, and by about 0.3 e at most, in perchlorates, where our DFT code's match a calculation with all the electrons."}, "notes": ["Sites are numbered by element in the order of the structure's list, and are given only where an element's atoms differ by 0.05 e or more.", "A Bader charge is not an oxidation state: in a salt it's usually smaller, and in an alloy it also counts how the atoms share the space.", "Our own script averages the atoms' charges, and gives any maximum of the density on a bond between two like atoms of a non-metal or metalloid to those atoms.", "Electrons between the atoms, as in an electride, count as an atom's unless the density has a maximum there.", "The values leave out spin–orbit coupling."], "values": {"mean_charges_e": {"La": 1.54, "Au": -1.08, "Zn": 0.1, "Ge": -0.8}, "charges_of_unlike_sites_e": {"Ge1": -0.46, "Ge2": -0.97}, "mean_basin_volumes_Å3": {"La": 22.6, "Au": 24.2, "Zn": 15.2, "Ge": 22.5}}, "structure": {"cell": {"a": 4.336, "c": 10.518}, "sites": [["La", "2g", 0, 0.5, 0.2492], ["Au", "1a", 0, 0, 0], ["Zn", "1c", 0.5, 0.5, 0.5], ["Zn", "1d", 0, 0, 0.5], ["Zn", "2g", 0, 0.5, 0.8689], ["Ge", "1b", 0.5, 0.5, 0], ["Ge", "2g", 0, 0.5, 0.6351]], "relaxed_in": "r²SCAN", "starting_structure": "a calculated one from the Alexandria database"}, "ground_state": {"method": "r²SCAN", "program": "our DFT code", "energy_above_hull_meV_per_atom": 16, "magnetic_order": "none"}, "run_times": {"this_property": ["Our DFT code, r²SCAN single point with Bader charges (10 atoms, 432 k-points): 33 s on 4 vCPUs (AMD EPYC)."]}}